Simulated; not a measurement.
{"formula": "Zr4N3", "space_group": "C2/m", "property": "phonon spectrum", "method": {"name": "harmonic phonons by finite displacements in r²SCAN", "program": "The DFT code for the forces and phonopy 4.13 for the interpolation, with our own scripts for the force constants and sums", "known_error": "In our tests on crystals that r²SCAN makes metals without moments, the entropy at 298 K was typically 2% from the measured one and at worst 13% too low (13 crystals), the highest optical frequency at Γ, without any longitudinal shift, typically 4% and at worst 14% (14), and the zone's boundary wasn't tested."}, "notes": ["The force constants are from frozen waves at 14 distinct wavevectors, on a superlattice that is at least 11 Å across.", "The electrons are smeared by 0.15 eV, which weakens any anomaly that comes from the Fermi surface.", "The sums over the modes are given whether or not the crystal survives to each temperature, and leave out anharmonicity, thermal expansion and the electrons' part.", "The k-points can move a metal's low modes far: in our tests a denser mesh raised one by half in one metal, and made a large imaginary one real in another.", "An instability that the Fermi surface causes between the calculated wavevectors could be missed, as could a weak one to a uniform strain.", "The Debye temperature is that of a Debye spectrum with the same mean frequency, and can lie far from the usual one, which rests on the sound waves.", "The dispersion's lines are in the reciprocal axes of the conventional cell, and run from Γ up to the wave that doubles the primitive cell. A point with * is interpolated, which is least sure for the lowest branches, and can make a real mode imaginary.", "Wavevectors q are in the reciprocal axes of the conventional cell."], "values": {"has_imaginary_modes": false, "highest_frequency_cm-1": 565, "optical_frequencies_at_gamma_cm-1": [159, 172, 184, 184, 188, 189, 234, 239, 271, 433, 458, 470, 480, 504, 514, 520, 522, 533], "frequencies_at_zone_boundary_cm-1": {"q = (1, 0, 0)": [81, 102, 133, 138, 161, 172, 183, 202, 209, 217, 222, 265, 429, 451, 453, 480, 490, 515, 519, 527, 531], "q = (0, 0, 1/2)": [91, 103, 124, 133, 159, 178, 182, 186, 203, 206, 231, 242, 435, 448, 476, 484, 493, 508, 511, 527, 530], "q = (1, 0, 1/2)": [111, 129, 145, 158, 169, 170, 172, 178, 180, 220, 231, 233, 429, 448, 453, 482, 492, 503, 516, 520, 536], "q = (1/2, 1/2, 0)": [158, 166, 174, 178, 188, 192, 201, 201, 224, 235, 240, 243, 433, 464, 472, 486, 488, 495, 505, 524, 558], "q = (1/2, 1/2, 1/2)": [166, 169, 172, 178, 184, 192, 201, 207, 222, 224, 245, 264, 428, 460, 471, 473, 487, 489, 523, 526, 539]}, "dispersion_cm-1": {"(ζ, 0, 0)": {"ζ = 0": [0, 0, 0, 159, 172, 183, 183, 188, 189, 234, 239, 271, 433, 458, 470, 480, 504, 514, 520, 522, 533], "ζ = 1/4*": [29, 32, 56, 156, 169, 176, 182, 192, 196, 229, 242, 269, 433, 457, 468, 480, 501, 517, 519, 524, 533], "ζ = 1/2": [54, 62, 109, 149, 160, 170, 176, 199, 203, 223, 242, 265, 431, 454, 463, 481, 495, 518, 522, 525, 532], "ζ = 3/4*": [73, 89, 138, 147, 151, 169, 173, 201, 208, 220, 232, 265, 429, 451, 457, 480, 491, 516, 521, 527, 532], "ζ = 1": [81, 102, 133, 138, 161, 172, 183, 202, 209, 217, 222, 265, 429, 451, 453, 480, 490, 515, 519, 527, 531]}, "(0, ζ, 0)": {"ζ = 0": [0, 0, 0, 159, 172, 183, 183, 188, 189, 234, 239, 271, 433, 458, 470, 480, 504, 514, 520, 522, 533], "ζ = 1/4*": [94, 102, 157, 169, 174, 181, 183, 205, 210, 233, 233, 258, 428, 464, 481, 489, 493, 505, 512, 519, 558], "ζ = 1/2": [156, 170, 173, 183, 183, 189, 194, 213, 219, 234, 244, 245, 432, 460, 478, 486, 493, 498, 499, 519, 561], "ζ = 3/4*": [123, 141, 147, 157, 172, 180, 187, 200, 217, 225, 232, 255, 428, 453, 469, 473, 491, 509, 512, 525, 543], "ζ = 1": [81, 102, 133, 138, 161, 172, 183, 202, 209, 217, 222, 265, 429, 451, 453, 480, 490, 515, 519, 527, 531]}, "(0, 0, ζ)": {"ζ = 0": [0, 0, 0, 159, 172, 183, 183, 188, 189, 234, 239, 271, 433, 458, 470, 480, 504, 514, 520, 522, 533], "ζ = 1/8*": [28, 30, 54, 159, 171, 173, 179, 192, 195, 230, 238, 268, 433, 457, 470, 481, 502, 515, 517, 525, 531], "ζ = 1/4*": [55, 60, 103, 151, 165, 168, 174, 191, 203, 221, 235, 260, 434, 454, 472, 482, 498, 513, 515, 528, 528], "ζ = 3/8*": [79, 87, 133, 144, 146, 175, 176, 188, 206, 211, 230, 249, 435, 449, 475, 483, 494, 509, 512, 527, 530], "ζ = 1/2": [91, 103, 124, 133, 159, 178, 182, 186, 203, 206, 231, 242, 435, 448, 476, 484, 493, 508, 511, 527, 530]}}, "density_of_states": {"bin_width_cm-1": 40, "percent_of_modes": [0, 1, 3, 9, 23, 15, 6, 0, 0, 0, 5, 11, 17, 9, 0]}, "mean_frequency_cm-1": 316, "mean_frequency_by_element_cm-1": {"Zr": 195, "N": 478}, "debye_temperature_of_the_mean_frequency_K": 607, "widest_gap_cm-1": 153, "branch_groups": [{"branches": 12, "range_cm-1": [0, 271], "kinetic_energy_percent": {"Zr": 97}}, {"branches": 1, "range_cm-1": [424, 436], "kinetic_energy_percent": {"N": 94}}, {"branches": 8, "range_cm-1": [443, 565], "kinetic_energy_percent": {"N": 96}}], "zero_point_energy_meV_per_atom": 58.8, "vibrational_free_energy_meV_per_atom": {"50 K": 59, "100 K": 57, "200 K": 48, "298 K": 31, "600 K": -59, "1000 K": -236}, "vibrational_entropy_J_per_K_mol_atoms": {"50 K": 0.8, "100 K": 4.5, "200 K": 13.1, "298 K": 20.5, "600 K": 36.0, "1000 K": 48.3}, "isochoric_heat_capacity_J_per_K_mol_atoms": {"50 K": 2.5, "100 K": 8.6, "200 K": 16.4, "298 K": 20.1, "600 K": 23.5, "1000 K": 24.4}, "isochoric_specific_heat_at_298_K_J_per_g_K": 0.346, "mean_on_site_force_constant_N_per_m": {"Zr": 227, "N": 193}, "rms_displacement_along_one_axis_at_298_K_Å": {"Zr": 0.056, "N": 0.065}, "rms_displacement_along_one_axis_at_0_K_Å": {"Zr": 0.032, "N": 0.052}, "rms_displacement_by_axis_at_298_K_Å": {"Zr": {"a": 0.056, "b": 0.056, "c": 0.056}, "N": {"a": 0.065, "b": 0.063, "c": 0.065}}}, "structure": {"cell": {"a": 10.785, "b": 3.262, "c": 5.615, "beta": 100.8}, "sites": [["Zr", "4i", 0.132, 0, 0.3681], ["Zr", "4i", 0.3735, 0, 0.1187], ["N", "2a", 0, 0, 0], ["N", "4i", 0.249, 0, 0.7534]], "relaxed_in": "r²SCAN", "starting_structure": "a calculated one from the Open Quantum Materials Database"}, "ground_state": {"method": "r²SCAN", "program": "dft", "energy_above_hull_meV_per_atom": 1, "magnetic_order": "none"}, "notes_on_the_results": {"notes": ["The zone's boundary is listed only where a wave doubles the cell. The softest mode there has 94% of its kinetic energy on Zr, and moves the atoms mostly along c. Zr moves furthest."]}, "run_times": {"this_property": ["r²SCAN single point, 135 runs: from 11 s (7 atoms, 1,024 k-points) to 2.9 min (28 atoms, 256 k-points) on 16 vCPUs, summing to 2.8 h.", "phonopy, phonon spectrum and thermal properties from given force constants (7 atoms): 2 s on 4 vCPUs (AMD EPYC).", "phonopy, phonon density of states from given force constants (7 atoms): 2 s on 4 vCPUs (AMD EPYC).", "phonopy, phonon dispersion from given force constants (7 atoms): 2 s on 4 vCPUs (AMD EPYC).", "Together these used 45 vCPU-hours."]}}